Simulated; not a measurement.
{"formula": "ZnMoF6", "space_group": "C2/m", "property": "band gap and magnetic moments under pressure", "method": {"name": "r²SCAN+U (U = 2.7 eV on Mo), from cells of slightly less and more volume with the shape and atoms relaxed, at 0 K", "program": "dft", "known_error": "In our tests of r²SCAN on nine mostly stiff crystals without moments, the gap's dE/d ln V was on average 1.0 eV from the measured one and its dE/dP 7 meV per GPa, though a soft crystal's error per GPa can be many times that, and those tests say nothing of a magnet's slopes."}, "notes": ["The remaining notes are on the crystal's structure and ground state.", "The gap in r²SCAN+U may be too narrow, but a U on Mo or W can also open a gap in a crystal that is really a metal.", "r²SCAN+U can choose the wrong magnetic order, or give one to a crystal that really has none.", "With a U, an order of the d orbitals can distort a crystal far more than it really does."], "caution": "Some of these results are doubtful; see the notes after them.", "values": {"gap_slope_with_pressure_meV_per_GPa": -18.6, "gap_slope_with_log_volume_eV": 0.58, "least_direct_gap_slope_with_log_volume_eV": 0.51, "log_moment_slope_with_log_volume": 0.02, "hydrostatic_bulk_modulus_GPa": 31.3}, "structure": {"cell": {"a": 9.192, "b": 5.623, "c": 5.355, "beta": 124.73}, "sites": [["Zn", "2a", 0, 0, 0], ["Mo", "2d", 0, 0.5, 0.5], ["F", "4i", 0.248, 0, 0.1296], ["F", "8j", 0.0586, 0.2558, 0.3147]], "relaxed_in": "r²SCAN+U (U = 2.7 eV on Mo)", "starting_structure": "a calculated one from the Open Quantum Materials Database"}, "ground_state": {"method": "r²SCAN+U", "program": "dft", "energy_above_hull_meV_per_atom": 0, "band_gap_eV": 1.87, "magnetic_order": "ferromagnetic", "kind_of_order_is_decided_in_this_method": false}, "notes_on_the_results": {"notes": ["With 2% less and more volume (steps of 0.02 in ln V), and the shape and atoms relaxed, in the same magnetic order, the pressure changes by +0.66 and −0.59 GPa, which is a bulk modulus of 31.3 GPa. Each 1% of volume changes a by 0.46%, b by 0.07% and c by 0.54%, and the angles too.", "The r²SCAN+U gap changes by −14 meV when squeezed and by +9 meV when stretched, so dE/d ln V is 0.58 eV and dE/dP is −18.6 meV per GPa.", "The least direct gap changes by −11 meV when squeezed and by +9 meV when stretched, so its dE/d ln V is 0.51 eV and its dE/dP is −16.1 meV per GPa.", "The integral of the spin density's size, which is 0.26 μB per atom, changes by −0.04% when squeezed and by +0.03% when stretched, so d ln m/d ln V is 0.02. The net moment doesn't change.", "Its elastic constants didn't settle whether the structure is mechanically stable, and these results are for it with its symmetry kept.", "A slope of under 1 eV in the volume is within the method's error, so even its sign is unsure.", "The remaining notes are on the crystal's structure and ground state.", "The crystal's relaxation moved far from the starting structure.", "The crystal's relaxation began in space group Fm-3m with 8 atoms in the primitive cell, and didn't keep that symmetry.", "The magnetic order is undecided, since the lowest states are too close to rank with confidence.", "The gap depends on the order: in r²SCAN+U and on the same k-points, another state, with opposed spins and no net moment, has a gap that is 0.15 eV wider."]}, "run_times": {"this_property": ["r²SCAN+U relaxation in a fixed cell, 7 runs (8 atoms, 7×7×7 k-mesh, spin-polarised): from 12 s (1 step) to 33 s (6 steps) on 16 vCPUs (AMD EPYC), summing to 3.1 min.", "r²SCAN+U single point with band energies, 3 runs (8 atoms, 7×7×7 k-mesh, spin-polarised): from 10 s to 14 s (both of those: bands at 87 k-points) on 16 vCPUs (AMD EPYC), summing to 37 s.", "Together these used 59 vCPU-minutes."]}}